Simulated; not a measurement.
{"formula": "SrCaSe2", "space_group": "P6_3/mmc", "property": "effective masses", "method": {"name": "r²SCAN+rVV10 without spin–orbit coupling or phonons, as the bare bands' conductivity masses, averaged over each edge's carriers at 300 K", "program": "The DFT code and BoltzTraP2 26.3.1", "known_error": "In our tests against HSE06 with spin–orbit coupling, r²SCAN's mean masses were 8% off for the electrons of 12 semiconductors and 13% off for the holes of nine, which were mostly too light."}, "notes": ["A carrier's mass is the harmonic mean over directions.", "The distance to the next band is the least at one k-point, among the states within 0.1 eV of the edge.", "The remaining notes are on the crystal's structure and ground state.", "The gap in r²SCAN+rVV10 is typically 20 to 30% too narrow, by our tests."], "caution": "The crystal's structure or ground state is in some doubt; see the notes after the results.", "structure": {"cell": {"a": 4.241, "c": 14.414}, "sites": [["Sr", "2c", "1/3", "2/3", 0.25], ["Ca", "2a", 0, 0, 0], ["Se", "4f", "1/3", "2/3", 0.6166]], "relaxed_in": "r²SCAN+rVV10", "starting_structure": "a calculated one from the Alexandria database"}, "values": {"electron_mass_mₑ": 0.49, "electron_masses_by_direction_mₑ": {"in the ab plane": 0.54, "along c": 0.41}, "electron_density_of_states_mass_mₑ": 1.1, "effective_density_of_conduction_states_at_300_K_per_cm3": 3e+19, "conduction_bottom_at": "M", "distance_to_the_next_conduction_band_eV": 0.66, "hole_mass_mₑ": 0.55, "hole_masses_by_direction_mₑ": {"in the ab plane": 2.3, "along c": 0.22}, "hole_density_of_states_mass_mₑ": 1.0, "effective_density_of_valence_states_at_300_K_per_cm3": 2.6e+19, "valence_top_at": "Γ", "distance_to_the_next_valence_band_eV": 0.21}, "ground_state": {"method": "r²SCAN+rVV10", "program": "dft", "energy_above_hull_meV_per_atom": 62, "magnetic_order": "none"}, "notes_on_the_results": {"notes": ["The remaining notes are on the crystal's structure and ground state.", "Another structure of this formula, one from Alexandria in space group R-3m, lies 52 meV per atom below the crystal."]}, "run_times": {"this_property": ["r²SCAN+rVV10 single point with band energies (8 atoms, 54 k-points, bands at 28 k-points): 8 s on 4 vCPUs (Intel Xeon).", "r²SCAN+rVV10 single point with band energies, 5 runs (8 atoms, 54 k-points): from 5 s (bands at 139 k-points) to 8 s (bands at 320 k-points) on 16 vCPUs (AMD EPYC), summing to 32 s.", "BoltzTraP2, band interpolation and Boltzmann transport (8 atoms, 7 bands, 498 irreducible k-points): 21 s on 4 vCPUs (AMD EPYC).", "Together these used 10 vCPU-minutes."]}}